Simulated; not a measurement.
{"formula": "Ca2BiVO6", "space_group": "Cmc2_1", "property": "Pockels effect", "method": {"name": "r²SCAN perturbation theory for χ⁽²⁾, the Raman tensors, the Born charges and the vibrations at Γ, in a clamped cell at 0 K and at low optical frequency", "program": "The DFT code, with our own scripts for combining those by Veithen, Gonze and Ghosez's formula", "known_error": "In our tests on ten bulk crystals with gaps over 1.5 eV in r²SCAN, a main entry was typically 16% from the measured one and 0.6 to 1.3 times it, but three or four times off against films of AlN and GaN, and other entries were rougher."}, "notes": ["r is in Voigt's notation, with x, y and z along a, b and c. Symmetry gives the entries that aren't listed, and all change sign in the inverted crystal.", "Each largest value is over all polarisations of the light and directions of the field. The field's sense, which isn't given, is the one that makes r positive, and its parts' signs follow that.", "A field E changes the refractive index n by −n³rE/2.", "Where a cation has a lone pair, as Pb, Bi and Sn can, r²SCAN can greatly overstate the polar distortion, as it did in PbTiO₃ and Sn₂P₂S₆.", "The tests that give the known error had no compound of Bi.", "The values leave out spin–orbit coupling."], "structure": {"cell": {"a": 8.877, "b": 11.937, "c": 5.545}, "sites": [["Ca", "8b", 0.1965, 0.1064, 0], ["Bi", "4a", 0, 0.4099, 0.0139], ["V", "4a", 0, 0.1836, 0.4523], ["O", "4a", 0, 0.0534, 0.3216], ["O", "4a", 0, 0.1825, 0.7621], ["O", "8b", 0.1525, 0.496, 0.7532], ["O", "8b", 0.1559, 0.2475, 0.3343]], "relaxed_in": "r²SCAN", "starting_structure": "a calculated one from the Materials Project"}, "values": {"largest_r_pm_per_V": 2.23, "largest_n3r_pm_per_V": 15.3, "largest_n3r_over_the_permittivity_along_the_field_pm_per_V": 0.97, "of_the_largest_r": {"light_polarised": "along a", "field": "along c", "electrons_part_pm_per_V": 0.45, "ions_part_pm_per_V": 1.78, "clamped_permittivity_along_the_field": 15.7, "vibrations_that_give_most": [{"frequency_cm-1": 84, "part_pm_per_V": 1.39, "kinetic_energy": "43% on Bi, 30% on O, 17% on V and 10% on Ca"}, {"frequency_cm-1": 187, "part_pm_per_V": 0.43, "kinetic_energy": "43% on Ca, 39% on O and 14% on V"}]}, "r_pm_per_V": {"r13": 2.23, "r23": 1.69, "r33": -1.24, "r42": 1.09, "r51": 0.6}, "electrons_parts_pm_per_V": {"r13": 0.45, "r23": 0.45, "r33": -0.88, "r42": 0.39, "r51": 0.38}, "ions_parts_pm_per_V": {"r13": 1.78, "r23": 1.24, "r33": -0.36, "r42": 0.71, "r51": 0.22}, "refractive_indices_for_light_polarised": {"along a": 1.898, "along b": 1.922, "along c": 2.063}}, "ground_state": {"method": "r²SCAN", "program": "dft", "energy_above_hull_meV_per_atom": 0, "magnetic_order": "none"}, "notes_on_the_results": {"notes": ["The electrons' response keeps r²SCAN's own gap, which is about 3.3 eV on its k-mesh, though a mesh can miss the band edges. The cell is clamped, as above its acoustic resonances, so the part that a piezoelectric strain adds is left out.", "The product n³r is largest for about the same light and field as r.", "The ratio of n³r to the clamped permittivity along the field is largest for about the same light and field as r.", "The remaining notes are on the crystal's structure and ground state.", "Without spin–orbit coupling, a wide gap in r²SCAN of an oxide of Bi is typically within about 10% of the measured edge of absorption."]}, "run_times": {"this_property": ["r²SCAN DFPT Raman tensors and χ⁽²⁾ with their ground state (20 atoms, 3×3×3 k-mesh, 36-point k-mesh for the density and further k-points of its own for the field's response): 2.3 min on 16 vCPUs (AMD EPYC).", "r²SCAN DFPT Γ-point phonons, permittivity and Born charges with their ground state (20 atoms, 36 k-points, further k-points of its own for the field's response): 6 s on one H100 GPU.", "Together these used 36 vCPU-minutes and 6 s of an H100."]}}